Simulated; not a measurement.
{"formula": "SrAl4O7", "space_group": "C2/c", "property": "orbital make-up of the electronic states", "method": {"name": "r²SCAN, with Löwdin's projections of the states", "program": "our DFT code", "known_error": "In our tests on 61 crystals, our DFT code and VASP agreed within 0.05 eV on a centre and 1 point on a share nine times in ten, but another choice of orbitals often changes a share by 10 to 60% of itself, and typically moves a centre by 0.1 eV, or by 0.3 for an early metal's d and 0.7 for a metal's p."}, "notes": ["Our DFT code projects the states on free atoms' orbitals, made orthogonal by Löwdin's method, and our own script averages over energy, so counts and shares are approximate.", "A shell's centre is the mean energy of the middle 80% of its filled states, over all its element's atoms, and its marks are the means around their 10% and 90% points. Its count includes its share of the bonds, so a formally empty shell has one too.", "What a shell has below the lowest energy that is counted, as in the 2s bands of N, O and F, is left out, so its count can be short.", "Energies are from the valence-band top, and states are counted down to −12 eV. A shell may have gaps between its marks, so its centre is a mean and needn't be a level. Weight in a distant band can pull a mark far out, and the centre too.", "The shares of the highest filled and the lowest empty state are means over any states that are degenerate with them. Those within 0.3 eV can differ, since a flatter band nearby can outweigh that state.", "The empty d shell of Sr is projected on for the shares, and not for the counts.", "The d shell of Sr is wide enough to take in part of the neighbours' states, so its weight in the filled states can be too high.", "The remaining notes are on the crystal's structure and ground state.", "The gap in r²SCAN is typically 20 to 30% too narrow, by our tests."], "caution": "Some of these results are doubtful; see the notes after them.", "structure": {"cell": {"a": 13.058, "b": 9.03, "c": 5.549, "beta": 106.17}, "sites": [["Sr", "4e", 0, 0.1894, 0.25], ["Al", "8f", 0.1214, 0.4402, 0.7654], ["Al", "8f", 0.1686, 0.0867, 0.7941], ["O", "4e", 0, 0.4749, 0.25], ["O", "8f", 0.119, 0.0377, 0.045], ["O", "8f", 0.1249, 0.259, 0.6704], ["O", "8f", 0.1903, 0.445, 0.097]], "relaxed_in": "r²SCAN", "starting_structure": "a measured one from the Crystallography Open Database"}, "values": {"filled_shells": {"Al 3p": {"electrons_per_atom": 0.7, "centre_eV": -3.57, "lower_mark_eV": -5.1, "upper_mark_eV": -1.8}, "O 2p": {"electrons_per_atom": 5.2, "centre_eV": -2.59, "lower_mark_eV": -5.1, "upper_mark_eV": -1.0}}, "shares_within_0.3_eV_of_the_valence_band_top_percent": {"O 2p": 97, "Al 3p": 1, "the rest": 1}, "shares_within_0.3_eV_of_the_conduction_band_bottom_percent": {"Al 3p": 4, "O 2p": 3, "Sr 4d": 2, "the rest": 91}, "shares_of_the_highest_filled_state_percent": {"O 2p": 98, "Al 3p": 1, "the rest": 1}, "shares_of_the_lowest_empty_state_percent": {"Sr 4d": 2, "Al 3p": 2, "O 2p": 1, "the rest": 96}}, "ground_state": {"method": "r²SCAN", "program": "our DFT code", "energy_above_hull_meV_per_atom": 12, "magnetic_order": "none"}, "notes_on_the_results": {"notes": ["The rest of the states lies in shells that aren't named, such as most elements' outer s, or in no orbital, as between the atoms. At the conduction-band bottom it is so large that the named shells are a poor description. Most metals' empty p shells aren't projected on, so their neighbours' counts and shares take in part of that weight."]}, "run_times": {"this_property": ["Our DFT code, r²SCAN single point with density of states, 2 runs (24 atoms, 80 k-points, 704-point k-mesh for the density of states): 44 to 47 s each on 16 vCPUs (Intel Xeon).", "Of these, the runs added for the analysis of the shells used 13 vCPU-minutes.", "Of these, the runs added for the analysis of the band edges used 12 vCPU-minutes."]}}